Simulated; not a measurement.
{"formula": "AgV4O10", "space_group": "P1", "property": "band gap", "method": {"name": "HSE06, without phonons or spin–orbit coupling", "program": "dft", "known_error": "In our tests on seven magnetic oxides of Ti or V, HSE06's gap was 0.9 to 2.2 eV wider than the measured one."}, "notes": ["Whether the gap is direct is judged in the zone of the magnetic cell, which is twice as large as the crystal's primitive cell and folds its bands.", "HSE06 can hold up moments and open a false gap in a compound that is really a metal, as many with one d electron or a mixed valence are.", "The remaining notes are on the crystal's structure and ground state.", "r²SCAN+U can choose the wrong magnetic order, or give one to a crystal that really has none.", "A U can give moments to a compound with one d electron that really has none, as it does the metal SrVO₃, and VO₂, whose ions really pair.", "With a U, an order of the d orbitals can distort a crystal far more than it really does."], "caution": "The crystal's structure or ground state is in some doubt; see the notes after the results.", "structure": {"cell": {"a": 6.078, "b": 7.241, "c": 9.528, "alpha": 69.32, "beta": 85.13, "gamma": 73.01}, "sites": [["Ag", "1a", 0, 0, 0], ["Ag", "1a", 0.0089, 0.491, 0.0026], ["V", "1a", 0.2689, 0.8458, 0.691], ["V", "1a", 0.2707, 0.3428, 0.6952], ["V", "1a", 0.3409, 0.7391, 0.3488], ["V", "1a", 0.3418, 0.2411, 0.3452], ["V", "1a", 0.6859, 0.9943, 0.691], ["V", "1a", 0.6874, 0.4919, 0.694], ["V", "1a", 0.9315, 0.0882, 0.3527], ["V", "1a", 0.9318, 0.5864, 0.3536], ["O", "1a", 0.0037, 0.8034, 0.3826], ["O", "1a", 0.0059, 0.3083, 0.3836], ["O", "1a", 0.2245, 0.2654, 0.873], ["O", "1a", 0.2273, 0.7765, 0.8682], ["O", "1a", 0.2797, 0.4842, 0.4034], ["O", "1a", 0.282, 0.9739, 0.3989], ["O", "1a", 0.3351, 0.6044, 0.6519], ["O", "1a", 0.337, 0.0942, 0.6466], ["O", "1a", 0.3486, 0.8177, 0.1713], ["O", "1a", 0.3518, 0.3259, 0.167], ["O", "1a", 0.6079, 0.2731, 0.664], ["O", "1a", 0.6095, 0.7772, 0.6646], ["O", "1a", 0.6412, 0.6326, 0.4127], ["O", "1a", 0.6477, 0.1322, 0.4124], ["O", "1a", 0.7353, 0.3997, 0.8715], ["O", "1a", 0.739, 0.9012, 0.8678], ["O", "1a", 0.9149, 0.6748, 0.172], ["O", "1a", 0.9155, 0.1752, 0.1709], ["O", "1a", 0.9628, 0.4559, 0.6221], ["O", "1a", 0.9719, 0.955, 0.6195]], "relaxed_in": "r²SCAN+U (U = 1 eV on V)", "starting_structure": "a calculated one from the Materials Project"}, "values": {"band_gap_eV": 1.5, "gap_type": "indirect", "least_direct_gap_eV": 1.55, "sizes_of_the_largest_moments_within_atomic_spheres_μB": {"V": 0.65}}, "ground_state": {"method": "r²SCAN+U", "program": "dft", "energy_above_hull_meV_per_atom": 13, "band_gap_eV": 0.52, "magnetic_order": "antiferromagnetic", "kind_of_order_is_decided_in_this_method": false}, "notes_on_the_results": {"notes": ["The remaining notes are on the crystal's structure and ground state.", "The crystal's relaxation began in space group Cm with 15 atoms in the primitive cell, and didn't keep that symmetry.", "The magnetic order is undecided, since the lowest states are too close to rank with confidence.", "Against the structure on which the magnetic orders were first compared, the lowest one's relaxation strains the crystal by up to 1.5% and shifts atoms by up to 0.12 Å."]}, "run_times": {"this_property": ["HSE06 single point with band energies (60 atoms, 8 k-points, bands at 5 k-points, spin-polarised): 5.2 min on 32 vCPUs (AMD EPYC)."]}}